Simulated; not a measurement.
{"formula": "La4GaBiO", "space_group": "Cmcm", "property": "relaxed structure and formation energy", "method": {"name": "r²SCAN+rVV10", "program": "dft", "known_error": "On compounds with a large volume per atom in our tests, it missed measured formation enthalpies by 0.06 eV per atom and volumes by 1.7% on average. Its competing phases and elements may have used any of our builds. Put on one zero, their energies agreed within 0.13 meV per atom in nine of ten, but about one magnetic run in fifty ended in another state."}, "notes": ["The values with spin–orbit coupling rest on a further run, with no atom moved and the spins started along c. All the others leave it out.", "The hull is built from a list of measured and predicted phases of these elements, in the same method. Most of those were relaxed by a learned potential and then loosely by DFT, which in a few left the potential's cell as it was.", "Without spin–orbit coupling, which lowers free atoms of Tl, Pb, Bi and Po, the cohesive energy is too high.", "The states at the Fermi level are averaged over about 0.1 eV.", "A label such as La1 counts that element's sites, in the structure's order.", "Our list of phases has no other structure of this formula, so none was compared.", "r²SCAN+rVV10 can give a metal moments that are too large, or that the real one lacks, and can choose the wrong order."], "caution": "Some of these results are doubtful; see the notes after them.", "structure": {"cell": {"a": 6.726, "b": 17.915, "c": 6.695}, "sites": [["La", "4c", 0, 0.0576, 0.25], ["La", "4c", 0, 0.4224, 0.25], ["La", "8d", 0.25, 0.25, 0], ["Ga", "4c", 0, 0.8813, 0.25], ["Bi", "4c", 0, 0.6111, 0.25], ["O", "4c", 0, 0.2911, 0.25]], "relaxed_in": "r²SCAN+rVV10", "before_relaxation": {"source": "a calculated one from the Alexandria database", "space_group": "Cmcm", "cell": {"a": 6.781, "b": 17.942, "c": 6.742}, "sites": [["La", "4c", 0, 0.058, 0.25], ["La", "4c", 0, 0.4211, 0.25], ["La", "8d", 0.25, 0.25, 0], ["Ga", "4c", 0, 0.8819, 0.25], ["Bi", "4c", 0, 0.6103, 0.25], ["O", "4c", 0, 0.2908, 0.25]]}}, "values": {"formation_energy_eV_per_atom": -1.437, "energy_above_hull_meV_per_atom": 71, "cohesive_energy_eV_per_atom": 5.06, "band_gap_eV": 0.0, "states_at_fermi_level_per_eV_per_atom": 0.65, "unenhanced_sommerfeld_coefficient_mJ_per_K2_per_mol_of_atoms": 1.54, "density_g_per_cm3": 7.0, "volume_Å3_per_atom": 28.81, "magnetic_order": "ferromagnetic", "kind_of_order_is_decided_in_this_method": false, "net_moment_μB_per_formula_unit": 1.47, "formation_energy_with_spin_orbit_eV_per_atom": -1.43, "band_gap_with_spin_orbit_eV": 0.0, "states_at_fermi_level_with_spin_orbit_per_eV_per_atom": 0.64, "dimensions_of_bonding": 3, "is_polar": false, "nearest_neighbours_Å": {"La–O": 2.35, "La–Ga": 3.16, "La–Bi": 3.38}, "neighbours": {"La1": "3 Ga (1 at 3.16 and 2 at 3.52 Å), 2 Bi at 3.50 Å and 2 La at 3.93 Å", "La2": "1 O at 2.35 Å, 3 Bi (1 at 3.38 and 2 at 3.40 Å), 2 Ga at 3.44 Å and 4 La at 3.89 Å", "La3": "2 O at 2.48 Å (180° apart), 2 Ga at 3.34 Å, 6 La (2 at 3.35, 2 at 3.36 and 2 at 3.89 Å) and 2 Bi at 3.44 Å", "Ga": "9 La at 3.16 to 3.52 Å", "Bi": "9 La at 3.38 to 3.50 Å", "O": "5 La (1 at 2.35 and 4 at 2.48 Å) [OLa₅ square pyramid]"}, "lowest_mixture_of_other_formulas": [{"formula": "La9Bi5O5", "space_group": "P4/n", "share_of_atoms": 0.543, "formation_energy_eV_per_atom": -2.381, "structure_is_by_analogy": true}, {"formula": "La3Ga", "space_group": "P2_1/c", "share_of_atoms": 0.267, "formation_energy_eV_per_atom": -0.387, "structure_is_from": "our own calculations"}, {"formula": "La3Ga2", "space_group": "C2/c", "share_of_atoms": 0.191, "formation_energy_eV_per_atom": -0.59, "structure_is_by_analogy": true}], "energy_above_that_mixture_meV_per_atom": 71}, "notes_on_the_results": {"notes": ["DFT reaches this structure both by itself and after a learned potential has taken the relaxation's first steps. No distortion of lower symmetry was looked for, except any that an order of spins or orbitals brings, so the crystal may be unstable against one.", "The formation energy is relative to double hcp La, α-Ga, rhombohedral Bi and O₂ molecules.", "The magnetic order is undecided, since the lowest states are too close to rank with confidence."]}, "run_times": {"relaxation_and_ground_state": ["The learned potential PET-MAD, first guess at the structure, which DFT may not use (14 atoms): 11 s on 4 vCPUs (AMD EPYC).", "r²SCAN+rVV10 single point, 2 runs (14 atoms, 24 k-points, spin-polarised): 29 to 38 s each on 4 vCPUs (Intel Xeon).", "r²SCAN+rVV10 single point, 16 runs: from 9 s (14 atoms, 120 k-points, light settings) to 1.9 min (56 atoms, 36 k-points, spin-polarised, light settings) on 16 vCPUs, summing to 12 min.", "r²SCAN+rVV10 relaxation, 3 runs (spin-polarised): from 21 s (14 atoms, 36 k-points, 5 steps) to 67 s (28 atoms, 60 k-points, 5 steps) on 16 vCPUs (AMD EPYC), summing to 2.3 min.", "r²SCAN+rVV10 single point with band energies (14 atoms, 240 k-points, bands at 102 k-points, spin-polarised): 64 s on 16 vCPUs (AMD EPYC).", "r²SCAN+rVV10 single point with density of states (14 atoms, 75 k-points, 600-point k-mesh for the density of states, spin-polarised): 25 s on 16 vCPUs (AMD EPYC).", "r²SCAN+rVV10+SOC single point with density of states (14 atoms, 75 k-points, 600-point k-mesh for the density of states): 2.0 min on 16 vCPUs (AMD EPYC).", "Together these used 4.7 vCPU-hours."]}}